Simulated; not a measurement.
{"formula": "InAlP2", "space_group": "I-42d", "property": "vacancy", "of": {"defect": "In vacancy", "charge": 0}, "method": {"name": "r²SCAN supercell, relaxed in a fixed cell", "program": "dft", "known_error": "In 25 pure metals the vacancy's energy was 0.3 eV from the measured one on average and up to 1.1 eV off, and five vacancies other than O's in compounds with a gap were 0.2 to 1.1 eV too low; no alloy or metallic compound was checked, and of magnetic compounds only two oxides, whose O vacancies were 0.3 and 0.9 eV too high."}, "notes": ["It is in a supercell of 64 atoms that repeats every 11.4 Å.", "In the compound the chemical potential of In is at most its element's, and wherever it is lower, the vacancy costs less by as much.", "Only the neutral defect was calculated, though in a crystal with a gap a charged one may cost less.", "The remaining notes are on the crystal's structure and ground state.", "The gap in r²SCAN is typically 20 to 30% too narrow, by our tests."], "structure": {"cell": {"a": 5.691, "c": 11.327}, "sites": [["In", "4a", 0, 0, 0], ["Al", "4b", 0, 0, 0.5], ["P", "8d", 0.2773, 0.25, 0.125]], "relaxed_in": "r²SCAN", "starting_structure": "a calculated one from the Alexandria database"}, "values": {"formation_energy_with_its_atom_put_in_its_element_eV": 4.83, "the_same_with_no_atom_moved_eV": 4.88, "element_as": "tetragonal In (space group I4/mmm)", "change_of_net_moment_muB": 3.0}, "ground_state": {"method": "r²SCAN", "program": "dft", "energy_above_hull_meV_per_atom": 0, "magnetic_order": "none"}, "notes_on_the_results": {"notes": ["Relaxing moves the nearest atoms: 4 P by 0.04 Å inwards.", "The crystal's gap in r²SCAN is 2.00 eV, and the vacancy leaves 3.0 empty states in it, about 0.6 eV above the valence band.", "A learned potential (PET-OMat) gave DFT its first guess, and found no other low minimum by pushing the atoms around this vacancy. Two further starting structures for DFT had a new bond between two of the vacancy's anions. Those gave no clearly lower form."]}, "run_times": {"this_property": ["The learned potential PET-OMat, relaxations of a supercell with a vacancy (63 atoms, 1 defect position): 25 s on 16 vCPUs (Intel Xeon).", "r²SCAN relaxation in a fixed cell, 7 runs (9 k-points): from 20 s (64 atoms, 4 steps) to 60 s (63 atoms, 9 steps) on 16 vCPUs (AMD EPYC), summing to 5.2 min.", "r²SCAN single point, 14 runs (63 atoms, spin-polarised): from 26 s to 59 s (both of those: 9 k-points) on 16 vCPUs (AMD EPYC), summing to 9.8 min.", "r²SCAN single point, 2 runs (8 atoms): 7 s (72 k-points) and 8 s (128 k-points) on 4 vCPUs (AMD EPYC).", "Together these used 4.1 vCPU-hours.", "Its runs, timed or not, include those on the perfect crystal, but not any shared ones behind its element's energy."]}}